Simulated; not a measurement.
{"formula": "Ba2Pd6BSb", "space_group": "R-3m", "property": "relaxed structure and formation energy", "method": {"name": "r²SCAN", "program": "dft", "known_error": "On alloys and other crystals with few anions or none in our tests, it missed measured formation enthalpies by 0.05 eV per atom and volumes by 1.5% on average. Its competing phases and elements may have used any of our builds. Put on one zero, their energies agreed within 0.13 meV per atom in nine of ten, but about one magnetic run in fifty ended in another state."}, "notes": ["A learned potential took the relaxation's first steps, and DFT finished it. No distortion of lower symmetry was looked for, except any that an order of spins or orbitals brings, so the crystal may be unstable against one.", "The values with spin–orbit coupling rest on a further run, with no atom moved. All the others leave it out.", "The hull is built from a list of measured and predicted phases of these elements, in the same method. Most of those were relaxed by a learned potential and then loosely by DFT, which in a few left the potential's cell as it was.", "In our tests the cohesive energies of 22 transition metals missed by 0.4 eV per atom on average, and a compound carries its elements' errors in proportion.", "The states at the Fermi level are averaged over about 0.1 eV.", "Our list of phases has no other structure of this formula, so none was compared."], "structure": {"cell": {"a": 6.083, "c": 19.319}, "sites": [["Ba", "6c", 0, 0, 0.2245], ["Pd", "18h", 0.1588, 0.8412, 0.6119], ["B", "3a", 0, 0, 0], ["Sb", "3b", 0, 0, 0.5]], "relaxed_in": "r²SCAN", "before_relaxation": {"source": "a calculated one from the Alexandria database", "space_group": "R-3m", "cell": {"a": 6.141, "c": 19.429}, "sites": [["Ba", "6c", 0, 0, 0.2233], ["Pd", "18h", 0.1593, 0.8407, 0.6114], ["B", "3a", 0, 0, 0], ["Sb", "3b", 0, 0, 0.5]]}}, "values": {"formation_energy_eV_per_atom": -0.62, "energy_above_hull_meV_per_atom": 34, "cohesive_energy_eV_per_atom": 4.36, "band_gap_eV": 0.0, "states_at_fermi_level_per_eV_per_atom": 0.44, "unenhanced_sommerfeld_coefficient_mJ_per_K2_per_mol_of_atoms": 1.04, "density_g_per_cm3": 8.42, "volume_Å3_per_atom": 20.63, "magnetic_order": "none", "formation_energy_with_spin_orbit_eV_per_atom": -0.616, "band_gap_with_spin_orbit_eV": 0.0, "states_at_fermi_level_with_spin_orbit_per_eV_per_atom": 0.45, "dimensions_of_bonding": 3, "is_polar": false, "nearest_neighbours_Å": {"Pd–B": 2.12, "Pd–Sb": 2.73, "Ba–Pd": 3.22}, "neighbours": {"Ba": "12 Pd (6 at 3.22, 3 at 3.58 and 3 at 3.76 Å), 3 Sb at 3.69 Å, 3 B at 4.09 Å and 3 Ba at 4.16 Å [1 more B at 4.34 Å]", "Pd": "1 B at 2.12 Å, 1 Sb at 2.73 Å, 6 Pd (2 at 2.80, 2 at 2.90 and 2 at 3.19 Å) and 4 Ba (2 at 3.22, 1 at 3.58 and 1 at 3.76 Å)", "B": "6 Pd at 2.12 Å [BPd₆ octahedron, angles 83 to 97°]", "Sb": "6 Pd at 2.73 Å and 6 Ba at 3.69 Å [icosahedron]"}, "lowest_mixture_of_other_formulas": [{"formula": "BaPd4B", "space_group": "Pnma", "share_of_atoms": 0.6, "formation_energy_eV_per_atom": -0.524, "structure_is_from": "the Materials Project"}, {"formula": "BaPd3Sb", "space_group": "I4_1md", "share_of_atoms": 0.25, "formation_energy_eV_per_atom": -0.74, "structure_is_by_analogy": true}, {"formula": "BaPdSb", "space_group": "P-6m2", "share_of_atoms": 0.15, "formation_energy_eV_per_atom": -1.031, "structure_is_by_analogy": true}], "energy_above_that_mixture_meV_per_atom": 34}, "notes_on_the_results": {"notes": ["The formation energy is relative to bcc Ba, fcc Pd (ferromagnetic in r²SCAN, unlike the real metal; the moments lower that metal by about 10 meV per Pd atom), α-rhombohedral B and rhombohedral Sb.", "No lower state came from starting with parallel spins."]}, "run_times": {"relaxation_and_ground_state": ["The learned potential PET-MAD, first guess at the structure, which DFT may not use (10 atoms): 11 s on 4 vCPUs (AMD EPYC).", "r²SCAN single point, 5 runs (10 atoms): from 9 s (196 k-points, light settings) to 21 s (448 k-points) on 4 vCPUs (AMD EPYC), summing to 79 s.", "r²SCAN relaxation (10 atoms, 200 k-points, 4 steps): 9 s on 16 vCPUs (AMD EPYC).", "r²SCAN single point with band energies (10 atoms, 245 k-points, bands at 162 k-points): 17 s on 16 vCPUs (AMD EPYC).", "r²SCAN single point with density of states (10 atoms, 108 k-points, 864-point k-mesh for the density of states): 26 s on 4 vCPUs (AMD EPYC).", "r²SCAN+SOC single point with density of states (10 atoms, 108 k-points, 864-point k-mesh for the density of states): 26 s on 16 vCPUs (AMD EPYC).", "Together these used 22 vCPU-minutes."]}}